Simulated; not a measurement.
{"material": "amorphous SiO₂/largely crystalline HfO₂ with an oxide layer of C, at 3.6×10¹⁴ cations/cm²", "family": "thinner and thicker dipole layers between amorphous silica and largely crystalline hafnia", "design": {"dopant": "C", "codopant": null, "share": 50, "cations": 4}, "added_cations_1e14_per_cm2": {"C": 3.63}, "method": "Learned potentials made this structure. NEP89 quenched the two films, and PET-MAD relaxed them, and then, with every mass set to 25 u, melted the middle of the stack at 5000 K, held it at 3200 K for 4.5 ps, cooled it to 1400 K in 9 ps and then to 100 K, and relaxed it. r²SCAN at 500 eV (PAW, Γ point, dipole correction) then relaxed it for up to 12 steps, towards 0.12 eV/Å. Atoms tagged 0 stayed where the potentials put them, and those tagged 2 moved as one body. The undoped stacks' and crystalline oxides' values were calculated beforehand in the DFT code, with the same PAW files. A threshold shift is the vacuum step of a blank, which is the same stack with a layer of HfO₂, less this stack's. In trials with C alone, at eight cations a cell, no chain of bonds joined the silica to the hafnia in 12 of 16 cells. The shift of such a cell is that of two separate faces with the oxide between them, and not of a bonded gate stack. About half of the carbon was free CO₂. The blank's layer has as many cations as this one. What HSE06 adds to the blank is taken from a blank with eight. No cell was tested for whether bonds still join the silica to the hafnia.", "check_against_measurements": "At this dose the method failed its check. With La, Al and Y, mean shifts from the blank were 0.165 V off, where predicting no shift gives 0.166, though the three came out in the measured order. From the stack with no layer, which wasn't the check's zero, they were 0.05 V off. The measured values were interpolated or scaled from other doses, and the other elements and quantities are unchecked at this one. No measured shift was compared for C.", "limits": "There is no silicon channel, gate metal or fixed charge, and the layer was put at the interface by hand. The potentials have no explicit long-range electrostatics. PET-MAD's energies favour large dipoles more than r²SCAN's do, so it probably exaggerates differences between layers. The slab's free faces can set its gap. The melt's height is fixed by an assumed volume for each oxide, which the added thickness mostly repeats.", "note": "This is one small glass. Its step scatters from glass to glass by 0.6 to 1.2 V, depending on the layer, so only the mean of many is a prediction. A state's shares are as the DFT code divides it among the atoms, and another division would give other shares.", "zero_of_the_shifts": "The blank only adds HfO₂ to HfO₂, which should shift nothing, yet its vacuum step lies 0.21 ± 0.05 V from that of the stack with no layer, for an unknown cause. So the zero of these shifts is unsure by about that much, and those from the blank were mostly more negative than the measured ones.", "r2SCAN": {"vacuum_step_hafnia_less_silica_eV": -0.881, "slab_gap_eV": 4.487, "highest_filled_state_shares": {"O": 0.95, "Si": 0.0, "Hf": 0.05, "C": 0.0}, "lowest_empty_state_shares": {"O": 0.39, "Si": 0.0, "Hf": 0.61, "C": 0.0}, "threshold_shift_V": -0.494, "largest_force_left_eV_per_angstrom": 1.166, "dopants": {"C": {"effective_coordination_number": 2.22, "oxygen_bond_angstrom": 1.189, "share_of_its_oxygens_on_Si": 0.0, "share_of_its_oxygens_on_Hf": 0.44}}, "Si_O_Si_bridges": 47, "oxygens_on_one_Si": 2, "O_O_bonds": 0}, "structure_from_the_learned_potentials": {"cell_angstrom": [10.5, 10.5, 28.0], "elements": "O O O O Si O O Si O O O Si O O Si O O Si O O O O O O O O O O Si O Si O Si O O Si O Si O O O O Si O Si O O Si O O Si Si Si O O Si O O O O O Si Si O Si Si O Si Si Si O O O O O O O O O O Hf Hf Hf Hf Hf O Hf O O Hf Hf O O O O O O O O Hf O O O Hf Hf O Hf O O Hf Hf O Hf O O Hf O O O O O O Hf O O Hf Hf Hf O O Hf Hf Hf O Hf O O O O O O O O O O C O O C C O O C O O O", "tags": "010000101011000010001100101101100111011101101010101010001111111000110110212121212221211122121222221122121221111222212111122112112111222211111221111111111111", "positions_angstrom": [[1.927, 1.31, 7.462], [6.789, 6.289, 12.155], [3.949, 4.829, 5.691], [0.362, 1.265, 5.341], [1.901, 1.433, 5.829], [4.692, 8.739, 5.207], [5.138, 6.024, 14.177], [2.369, 4.428, 5.821], [1.343, 1.393, 11.854], [0.579, 6.617, 7.265], [0.454, 6.558, 11.606], [5.299, 5.708, 12.617], [9.398, 4.539, 7.042], [5.057, 4.369, 7.892], [8.849, 8.543, 5.887], [2.846, 0.21, 5.315], [5.68, 3.172, 15.484], [0.757, 1.27, 8.578], [10.086, 7.746, 5.165], [2.122, 8.178, 5.686], [9.418, 0.472, 11.517], [8.818, 4.996, 11.272], [7.41, 8.107, 5.254], [7.438, 3.297, 8.267], [5.419, 2.79, 9.96], [5.612, 6.641, 6.5], [4.858, 7.908, 9.37], [2.46, 7.776, 10.342], [5.364, 5.053, 6.461], [0.626, 3.953, 11.715], [4.555, 2.912, 11.322], [6.166, 9.104, 7.325], [8.04, 3.655, 6.79], [3.024, 3.29, 10.994], [0.124, 5.155, 9.373], [8.935, 8.195, 9.068], [9.86, 1.13, 7.774], [0.486, 0.156, 11.244], [4.568, 1.356, 11.815], [0.895, 2.581, 9.527], [2.357, 2.89, 5.267], [8.256, 9.5, 9.739], [7.567, 5.892, 10.774], [6.804, 4.389, 5.98], [1.501, 2.789, 11.025], [1.598, 4.3, 7.276], [4.397, 9.208, 11.592], [5.981, 8.136, 6.017], [6.756, 0.055, 11.584], [1.528, 5.65, 5.066], [5.216, 0.034, 11.094], [9.491, 1.085, 6.187], [6.111, 3.86, 8.997], [8.904, 10.156, 5.735], [3.611, 9.394, 7.513], [0.962, 7.053, 5.748], [5.141, 4.077, 12.318], [10.465, 8.076, 9.563], [8.107, 6.974, 9.729], [0.865, 9.196, 11.829], [6.467, 5.094, 9.944], [8.201, 9.894, 11.325], [4.013, 7.842, 10.768], [8.875, 8.168, 7.461], [4.966, 9.235, 8.404], [0.256, 5.11, 7.78], [4.268, 6.524, 11.663], [10.393, 5.178, 10.969], [3.306, 9.262, 5.913], [0.94, 7.902, 10.835], [5.138, 10.48, 9.451], [8.444, 2.309, 5.967], [2.571, 6.562, 22.872], [8.449, 5.509, 14.11], [2.567, 1.313, 22.875], [2.55, 0.402, 19.186], [6.068, 9.002, 22.93], [2.453, 1.834, 14.516], [4.316, 1.352, 20.92], [9.546, 3.838, 15.271], [9.569, 5.191, 21.4], [4.319, 2.606, 22.504], [0.82, 7.854, 22.502], [5.498, 7.302, 15.707], [7.818, 7.855, 22.502], [9.36, 9.052, 15.21], [9.593, 9.352, 17.141], [9.416, 7.749, 18.376], [7.818, 1.355, 20.92], [0.819, 2.604, 22.503], [0.662, 1.348, 18.788], [2.569, 9.003, 22.934], [5.644, 1.018, 14.632], [0.82, 4.076, 21.114], [0.815, 1.354, 20.918], [2.569, 3.754, 22.932], [9.568, 6.559, 22.872], [7.816, 6.605, 20.918], [6.068, 7.779, 18.745], [2.694, 9.572, 17.393], [6.067, 6.562, 22.872], [9.569, 3.75, 22.926], [2.543, 5.623, 19.217], [2.571, 10.441, 21.405], [8.191, 7.97, 14.185], [6.068, 1.313, 22.875], [6.069, 5.191, 21.401], [2.544, 8.167, 18.904], [9.81, 5.347, 19.274], [7.653, 6.664, 18.468], [0.977, 6.78, 18.851], [7.818, 9.328, 21.114], [6.069, 10.442, 21.405], [9.569, 8.999, 22.926], [6.069, 3.753, 22.929], [7.749, 0.972, 18.776], [4.317, 6.603, 20.915], [4.003, 0.468, 17.081], [7.388, 7.139, 16.39], [0.553, 5.7, 17.005], [6.004, 5.299, 19.296], [4.318, 4.076, 21.115], [4.318, 7.853, 22.502], [0.807, 10.468, 17.239], [1.029, 7.806, 16.738], [7.819, 2.606, 22.503], [4.49, 1.383, 18.745], [5.742, 4.108, 17.72], [4.319, 9.326, 21.116], [8.031, 10.465, 17.132], [9.763, 4.051, 17.802], [4.286, 6.898, 18.717], [9.57, 10.441, 21.403], [0.823, 9.327, 21.116], [2.569, 5.191, 21.402], [7.818, 4.077, 21.113], [9.623, 10.48, 19.259], [6.394, 8.544, 14.409], [6.405, 2.229, 18.02], [4.054, 8.174, 16.822], [6.007, 0.114, 19.362], [9.569, 1.309, 22.875], [0.818, 6.602, 20.918], [2.422, 10.062, 14.973], [7.834, 4.752, 17.478], [9.041, 4.708, 14.693], [4.099, 3.248, 18.343], [8.459, 8.663, 12.34], [5.657, 2.076, 15.068], [0.586, 6.709, 16.137], [9.215, 2.44, 18.765], [0.199, 6.604, 14.987], [2.444, 0.707, 14.736], [0.941, 2.949, 17.727], [4.829, 5.782, 17.027], [0.868, 0.07, 9.654]]}, "structure_after_r2SCAN": {"cell_angstrom": [10.5, 10.5, 28.0], "elements": "O O O O Si O O Si O O O Si O O Si O O Si O O O O O O O O O O Si O Si O Si O O Si O Si O O O O Si O Si O O Si O O Si Si Si O O Si O O O O O Si Si O Si Si O Si Si Si O O O O O O O O O O Hf Hf Hf Hf Hf O Hf O O Hf Hf O O O O O O O O Hf O O O Hf Hf O Hf O O Hf Hf O Hf O O Hf O O O O O O Hf O O Hf Hf Hf O O Hf Hf Hf O Hf O O O O O O O O O O C O O C C O O C O O O", "tags": "010000101011000010001100101101100111011101101010101010001111111000110110212121212221211122121222221122121221111222212111122112112111222211111221111111111111", "positions_angstrom": [[1.927, 1.31, 7.462], [6.706, 6.306, 12.123], [3.949, 4.829, 5.691], [0.362, 1.265, 5.341], [1.901, 1.433, 5.829], [4.692, 8.739, 5.207], [4.992, 5.95, 14.066], [2.369, 4.428, 5.821], [1.265, 1.38, 11.847], [0.579, 6.617, 7.265], [0.617, 6.534, 11.592], [5.205, 5.663, 12.526], [9.398, 4.539, 7.042], [5.057, 4.369, 7.892], [8.849, 8.543, 5.887], [2.846, 0.21, 5.315], [5.318, 3.01, 15.071], [0.757, 1.27, 8.578], [10.086, 7.746, 5.165], [2.122, 8.178, 5.686], [9.368, 0.396, 11.52], [8.85, 5.201, 11.317], [7.41, 8.107, 5.254], [7.438, 3.297, 8.267], [5.35, 2.735, 9.89], [5.612, 6.641, 6.5], [4.868, 7.892, 9.335], [2.442, 7.855, 10.227], [5.364, 5.053, 6.461], [0.56, 3.934, 11.716], [4.498, 2.866, 11.258], [6.166, 9.104, 7.325], [8.04, 3.655, 6.79], [2.962, 3.245, 10.961], [0.111, 5.15, 9.372], [8.865, 8.197, 9.059], [9.86, 1.13, 7.774], [0.437, 0.126, 11.233], [4.523, 1.322, 11.78], [0.839, 2.579, 9.522], [2.357, 2.89, 5.267], [8.192, 9.526, 9.667], [7.532, 5.941, 10.752], [6.804, 4.389, 5.98], [1.434, 2.774, 11.024], [1.598, 4.3, 7.276], [4.384, 9.158, 11.569], [5.981, 8.136, 6.017], [6.728, 0.04, 11.579], [1.528, 5.65, 5.066], [5.191, -0.003, 11.093], [9.491, 1.085, 6.187], [6.098, 3.825, 8.995], [8.904, 10.156, 5.735], [3.611, 9.394, 7.513], [0.962, 7.053, 5.748], [5.094, 4.039, 12.221], [10.369, 8.037, 9.617], [7.955, 6.974, 9.601], [0.863, 9.182, 11.818], [6.499, 4.988, 10.004], [8.146, 9.838, 11.27], [3.981, 7.823, 10.704], [8.875, 8.168, 7.461], [4.966, 9.235, 8.404], [0.256, 5.11, 7.78], [4.189, 6.46, 11.535], [10.422, 5.214, 10.977], [3.306, 9.262, 5.913], [0.947, 7.91, 10.807], [5.117, 10.47, 9.451], [8.444, 2.309, 5.967], [2.149, 6.283, 22.418], [7.681, 4.461, 13.834], [2.145, 1.034, 22.421], [2.142, 0.111, 18.736], [5.646, 8.723, 22.477], [2.743, 1.673, 14.247], [3.894, 1.073, 20.467], [9.168, 3.146, 15.043], [9.147, 4.912, 20.947], [3.897, 2.326, 22.051], [0.398, 7.575, 22.048], [5.338, 7.248, 15.593], [7.396, 7.576, 22.048], [9.038, 9.003, 14.842], [9.161, 9.074, 16.797], [9.089, 7.472, 18.091], [7.396, 1.076, 20.466], [0.397, 2.325, 22.049], [0.249, 1.072, 18.351], [2.147, 8.724, 22.48], [5.757, 0.821, 14.436], [0.398, 3.797, 20.66], [0.393, 1.075, 20.465], [2.147, 3.475, 22.478], [9.146, 6.28, 22.419], [7.394, 6.326, 20.464], [5.699, 7.414, 17.969], [2.263, 9.338, 16.932], [5.645, 6.282, 22.419], [9.147, 3.471, 22.472], [2.129, 5.349, 18.754], [2.149, 10.162, 20.952], [7.971, 7.745, 13.96], [5.646, 1.033, 22.421], [5.647, 4.912, 20.948], [2.038, 7.887, 18.416], [9.357, 5.033, 18.813], [7.357, 6.301, 18.038], [0.535, 6.504, 18.403], [7.396, 9.049, 20.661], [5.647, 10.162, 20.951], [9.147, 8.72, 22.472], [5.647, 3.474, 22.475], [7.293, 0.682, 18.32], [3.895, 6.323, 20.462], [3.59, 0.217, 16.627], [7.353, 6.904, 16.01], [0.076, 5.405, 16.491], [5.624, 5.037, 18.856], [3.896, 3.797, 20.661], [3.896, 7.574, 22.049], [0.376, 10.212, 16.809], [0.461, 7.515, 16.19], [7.397, 2.326, 22.049], [4.073, 1.119, 18.3], [5.301, 3.856, 17.278], [3.897, 9.047, 20.662], [7.523, 10.066, 16.771], [9.379, 3.728, 17.327], [3.812, 6.615, 18.246], [9.148, 10.162, 20.949], [0.401, 9.048, 20.662], [2.147, 4.912, 20.948], [7.396, 3.798, 20.66], [9.196, 10.201, 18.814], [6.172, 8.41, 14.244], [5.972, 1.946, 17.537], [3.611, 7.934, 16.441], [5.566, -0.177, 18.916], [9.147, 1.03, 22.421], [0.396, 6.323, 20.464], [2.092, 9.978, 14.534], [7.426, 4.454, 17.026], [8.432, 3.837, 14.443], [3.696, 2.993, 17.965], [8.354, 8.495, 12.121], [5.536, 1.89, 14.775], [-0.068, 6.433, 15.675], [8.8, 2.112, 18.233], [-0.698, 6.33, 14.614], [2.428, 0.581, 14.394], [0.593, 2.71, 17.381], [4.373, 5.515, 16.616], [0.846, 0.059, 9.645]]}, "run_times": ["melt and quench of 2 cells with the learned potential PET-MAD, 64 runs (156 atoms): 2,138 to 4,787 s each on 4 vCPUs (AMD EPYC, Intel Xeon).", "r²SCAN relaxation, 121 runs (156 atoms): 128 to 679 s each on 16 vCPUs (AMD EPYC, Intel Xeon).", "HSE06 single point, 3 runs (156 atoms): 426 to 552 s each on 16 vCPUs (AMD EPYC)."]}